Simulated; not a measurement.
{"formula": "NaLi3(NH2)4", "space_group": "I-4", "property": "Seebeck coefficient against doping and temperature", "of": {"carriers": "holes"}, "method": {"name": "Boltzmann equation at a constant relaxation time, on r²SCAN's bands with spin–orbit coupling", "program": "The DFT code and BoltzTraP2 26.3.1", "known_error": "In our only tests with gaps over 1 eV in r²SCAN, on three oxides and TiCoSb, whose gaps reach 2.2 eV, it fell short of all 14 measured coefficients, typically by a third."}, "notes": ["BoltzTraP2 interpolated the bands from 216 k-points that symmetry leaves distinct, and misses further points near the edges by about 1 meV.", "Each mass is that of one parabolic band with as many holes and the same conductivity or Seebeck coefficient.", "While one sign of carrier conducts, the coefficient depends on how the relaxation time changes with energy, and not on its length. The second set of values has scattering in proportion to the density of states, which in doped crystals missed measurements by more, nearly always falling short, and sometimes had the wrong sign.", "Doping only moves the Fermi level in the static crystal's bands, which is crude at 10²¹ per cm³. Phonon drag and polarons are left out, and whether the crystal can be so doped or so heated isn't calculated.", "The remaining notes are on the crystal's structure and ground state.", "The gap in r²SCAN is typically 20 to 30% too narrow, by our tests."], "caution": "Some of these results are doubtful; see the notes after them.", "values": {"net_doping_per_cm3": [1e+18, 1e+19, 1e+20, 1e+21], "seebeck_coefficient_microvolt_per_K": {"300 K": [816, 618, 420, 224], "600 K": [866, 667, 469, 269], "900 K": [883, 684, 486, 286]}, "seebeck_coefficient_with_scattering_by_density_of_states_microvolt_per_K": {"300 K": [784, 586, 389, 202], "600 K": [861, 663, 465, 268], "900 K": [891, 692, 494, 295]}, "seebeck_coefficient_by_axis_microvolt_per_K": {"a": {"300 K": [816, 618, 420, 224], "600 K": [865, 667, 468, 269], "900 K": [882, 683, 485, 285]}, "c": {"300 K": [793, 595, 398, 213], "600 K": [904, 708, 510, 316], "900 K": [978, 780, 582, 385]}}, "conductivity_over_relaxation_time_1e18_per_ohm_m_s": {"300 K": [0.0053, 0.053, 0.53, 5.4], "600 K": [0.0051, 0.051, 0.51, 5.1], "900 K": [0.0046, 0.046, 0.46, 4.5]}, "conductivity_over_relaxation_time_by_axis_1e18_per_ohm_m_s": {"a": {"300 K": [0.008, 0.08, 0.8, 8.1], "600 K": [0.0076, 0.076, 0.76, 7.6], "900 K": [0.0069, 0.069, 0.68, 6.8]}, "c": {"300 K": [9.8e-05, 0.00098, 0.0097, 0.091], "600 K": [9.9e-05, 0.00099, 0.0099, 0.1], "900 K": [0.00012, 0.0012, 0.012, 0.13]}}, "fermi_level_below_the_valence_band_top_eV": {"300 K": [-0.18, -0.12, -0.06, 0.01], "600 K": [-0.41, -0.29, -0.17, -0.05], "900 K": [-0.66, -0.48, -0.3, -0.11]}, "conductivity_mass_in_electron_masses": {"300 K": [5.3, 5.3, 5.3, 5.2], "600 K": [5.5, 5.5, 5.5, 5.5], "900 K": [6.1, 6.1, 6.1, 6.2]}, "seebeck_mass_in_electron_masses": {"300 K": [12, 12, 12, 12], "600 K": [8.9, 8.9, 8.9, 8.6], "900 K": [6.8, 6.8, 6.8, 6.5]}, "highest_power_factor_over_relaxation_time_1e10_W_per_m_K2_s": {"300 K": 27, "600 K": 37, "900 K": 37}, "doping_at_that_power_factor_per_cm3": {"300 K": 1e+21, "600 K": 1e+21, "900 K": 1e+21}, "seebeck_coefficient_at_that_power_factor_microvolt_per_K": {"300 K": 224, "600 K": 269, "900 K": 286}, "gap_of_these_bands_eV": 3.21}, "structure": {"cell": {"a": 4.993, "c": 11.474}, "sites": [["Na", "2a", 0, 0, 0], ["Li", "2c", 0, 0.5, 0.25], ["Li", "4e", 0, 0, 0.2386], ["N", "8g", 0.2322, 0.2584, 0.3519], ["H", "8g", 0.0771, 0.6767, 0.6383], ["H", "8g", 0.0958, 0.2566, 0.4184]], "relaxed_in": "r²SCAN", "starting_structure": "a calculated one from the Materials Project"}, "ground_state": {"method": "r²SCAN", "program": "dft", "energy_above_hull_meV_per_atom": 0, "magnetic_order": "none"}, "notes_on_the_results": {"notes": ["The holes are so heavy that they may hop rather than move in bands, which the calculation assumes.", "The bands have a gap of 3.21 eV, against a gap of 3.21 eV without spin–orbit coupling.", "Within 0.3 eV of their top, the valence bands have maxima at the zone-boundary point k = (0.5, 0.5, 0) (one valley), at the zone-boundary point k = (0.5, 0.5, 0.5) (one valley, 0.04 eV lower) and at the zone-boundary point k = (0, 0, 1) (one valley, 0.12 eV lower). Here k is in the reciprocal axes of the conventional cell. Valleys with a barrier of under 15 meV between them count as one.", "The values without an axis are for grains of all orientations side by side. It can conduct under 5% as well along c as it does at best, so the coefficient there is of little use.", "The highest power factor is sought among the dopings of 10¹⁷ to 10²¹ per cm³ that give the coefficient the carriers' own sign, and leave the Fermi level within 0.5 eV of the gap. At 300, 600 and 900 K it is still rising at one of those limits."]}, "run_times": {"this_property": ["r²SCAN+SOC single point with band energies, 3 runs (16 atoms, 75 k-points): from 6 s (bands at 21 k-points) to 24 s (bands at 191 k-points) on 16 vCPUs (AMD EPYC), summing to 40 s.", "BoltzTraP2, band interpolation and Boltzmann transport (16 atoms, 10 bands, 216 irreducible k-points): 7 s on 4 vCPUs (AMD EPYC).", "BoltzTraP2, band interpolation and search for valleys (16 atoms, 10 bands, 216 irreducible k-points): 3 s on 4 vCPUs (Intel Xeon).", "Together these used 11 vCPU-minutes."]}}